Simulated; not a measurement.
{"formula": "FeCo7", "space_group": "P4/mmm", "property": "relaxed structure and formation energy", "method": {"name": "r²SCAN", "program": "dft", "known_error": "On magnetic metals in our tests, it missed measured formation enthalpies by 0.08 eV per atom and volumes by 2% on average. Its competing phases and elements may have used any of our builds. Put on one zero, their energies agreed within 0.13 meV per atom in nine of ten, but about one magnetic run in fifty ended in another state."}, "notes": ["A learned potential took the relaxation's first steps, and DFT finished it. No distortion of lower symmetry was looked for, except any that an order of spins or orbitals brings, so the crystal may be unstable against one.", "The hull is built from a list of measured and predicted phases of these elements, in the same method. Most of those were relaxed by a learned potential and then loosely by DFT, which in a few left the potential's cell as it was.", "In our tests the cohesive energies of 22 transition metals missed by 0.4 eV per atom on average, and a compound carries its elements' errors in proportion.", "The states at the Fermi level are averaged over about 0.1 eV.", "A label such as Co1 counts that element's sites, in the structure's order.", "The formation energy is relative to ferromagnetic bcc Fe and ferromagnetic fcc Co (lower in r²SCAN than its usual form).", "r²SCAN puts the magnetic metals Cr, Fe and Co too low in energy beside many of their compounds, so one that has been made can seem unstable, most of all where that element is among its competing phases. In our tests, the formation energies of CoSb, Co₂P, Zr₂Co, HfCo₂, FeGe, FeSi and Cr₃Si lay about 0.1 to 0.2 eV per atom above measured ones, but those of Pt's alloys with Cr or Fe (CrPt₃, FePt, FePt₃ and Fe₃Pt) lay about as far below.", "r²SCAN can give a metal moments that are too large, or that the real one lacks, and can choose the wrong order."], "structure": {"cell": {"a": 4.978, "c": 3.536}, "sites": [["Fe", "1a", 0, 0, 0], ["Co", "1c", 0.5, 0.5, 0], ["Co", "2f", 0, 0.5, 0], ["Co", "4k", 0.2529, 0.2529, 0.5]], "relaxed_in": "r²SCAN", "before_relaxation": {"source": "a calculated one from the Alexandria database", "space_group": "P4/mmm", "cell": {"a": 5.012, "c": 3.521}, "sites": [["Fe", "1a", 0, 0, 0], ["Co", "1c", 0.5, 0.5, 0], ["Co", "2f", 0, 0.5, 0], ["Co", "4k", 0.2529, 0.2529, 0.5]]}}, "values": {"formation_energy_eV_per_atom": -0.01, "energy_above_hull_meV_per_atom": 45, "cohesive_energy_eV_per_atom": 4.73, "band_gap_eV": 0.0, "states_at_fermi_level_per_eV_per_atom": 0.54, "unenhanced_sommerfeld_coefficient_mJ_per_K2_per_mol_of_atoms": 1.27, "density_g_per_cm3": 8.88, "volume_Å3_per_atom": 10.95, "magnetic_order": "ferromagnetic", "kind_of_order_is_decided_in_this_method": true, "net_moment_μB_per_formula_unit": 15.53, "dimensions_of_bonding": 3, "is_polar": false, "nearest_neighbours_Å": {"Co–Co": 2.46, "Fe–Co": 2.49}, "neighbours": {"Fe": "12 Co (4 at 2.49 and 8 at 2.51 Å) [cuboctahedron]", "Co1": "12 Co (8 at 2.48 and 4 at 2.49 Å) [cuboctahedron]", "Co2": "2 Fe at 2.49 Å and 10 Co at 2.49 Å [cuboctahedron]", "Co3": "10 Co at 2.46 to 2.52 Å and 2 Fe at 2.51 Å [cuboctahedron]"}, "shortest_distances_of_other_pairs_Å": {"Fe–Fe": 3.54}, "lowest_mixture_of_other_formulas": [{"formula": "Co", "share_of_atoms": 0.708}, {"formula": "Fe3Co4", "space_group": "I4/mmm", "share_of_atoms": 0.292, "formation_energy_eV_per_atom": -0.189, "structure_is_from": "Alexandria"}], "energy_above_that_mixture_meV_per_atom": 45}, "notes_on_the_results": {"notes": ["Another structure of this formula, one from Alexandria in space group Fm-3m, lies 1 meV per atom below the crystal, which counts as a tie, and has nearly the same volume."]}, "run_times": {"relaxation_and_ground_state": ["The learned potential PET-OMat, first guess at the structure, which DFT may not use (8 atoms): 8 s on 4 vCPUs (AMD EPYC).", "r²SCAN single point, 21 runs: from 10 s (8 atoms, 175 k-points, spin-polarised) to 77 s (8 atoms, 980 k-points, spin-polarised) on 4 vCPUs (AMD EPYC), summing to 11 min.", "r²SCAN single point, 9 runs (16 atoms, spin-polarised): from 13 s (256 k-points, light settings) to 33 s (500 k-points) on 16 vCPUs (AMD EPYC), summing to 2.9 min.", "r²SCAN relaxation, 4 runs (spin-polarised): from 9 s (8 atoms, 432 k-points, 2 steps) to 28 s (16 atoms, 216 k-points, 7 steps) on 16 vCPUs (AMD EPYC), summing to 63 s.", "r²SCAN relaxation, with its SCF unconverged (8 atoms, 980 k-points, spin-polarised): 1.8 min on 16 vCPUs (AMD EPYC).", "r²SCAN relaxation (8 atoms, 980 k-points, spin-polarised, 6 steps): 7.7 min on 16 vCPUs (AMD EPYC).", "r²SCAN single point with band energies (8 atoms, 980 k-points, bands at 249 k-points, spin-polarised): 17 s on 16 vCPUs (AMD EPYC).", "Together these used 4.4 vCPU-hours."]}}